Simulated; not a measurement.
{"material": "amorphous SiO₂/largely crystalline HfO₂ with an oxide layer of 50% Al and 50% Tm", "family": "dipole layers between amorphous silica and largely crystalline hafnia", "design": {"dopant": "Tm", "codopant": "Al", "share": 50}, "added_cations_1e14_per_cm2": {"Al": 3.63, "Tm": 3.63}, "method": "Learned potentials made this structure. NEP89 quenched the two films, and PET-MAD relaxed them, and then, with every mass set to 25 u, melted the middle of the stack at 5000 K, held it at 3200 K for 4.5 ps, cooled it to 1400 K in 9 ps and then to 100 K, and relaxed it. r²SCAN in our DFT code at 500 eV (PAW, Γ point, dipole correction) then relaxed it for up to 12 steps, towards 0.12 eV/Å. Atoms tagged 0 stayed where the potentials put them, and those tagged 2 moved as one body. The undoped stacks' and crystalline oxides' values were calculated beforehand in our DFT code, with the same PAW files. A threshold shift is the vacuum step of a blank, which is the same stack with a layer of HfO₂, less this stack's. The learned potential is poor for open 4f shells, so it melted Lu in place of Tm, and only the DFT relaxation tells the two apart. There Tm is trivalent, with its 4f electrons held in the core, so their levels are left out of the gap.", "check_against_measurements": "This method missed its check: for six elements, differences between mean shifts were 0.32 V off, where 0.25 was allowed and predicting no change gives 0.44. That supports a large change's direction, and not its size. The other quantities are unchecked. Measured with Al alone, in other stacks: +40 mV for each 10¹⁴/cm² (Suarez-Segovia et al., IEEE Electron Device Letters), and +0.12 V for 0.56 nm of its oxide (Zheng et al., IEEE Transactions on Electron Devices, 2022). No measured shift was compared for Tm.", "limits": "There is no silicon channel, gate metal or fixed charge, and the layer was put at the interface by hand. The potentials have no explicit long-range electrostatics. PET-MAD's energies favour large dipoles more than r²SCAN's do, so it probably exaggerates differences between layers. The slab's free faces can set its gap. The melt's height is fixed by an assumed volume for each oxide, which the added thickness mostly repeats.", "note": "This is one small glass. Its step scatters from glass to glass by 0.6 to 1.2 V, depending on the layer, so only the mean of many is a prediction. A state's shares are as our DFT code divides it among the atoms, and another division would give other shares.", "caution": "Some of these results are doubtful; see the notes after them.", "zero_of_the_shifts": "The blank only adds HfO₂ to HfO₂, which should shift nothing, yet its vacuum step lies 0.26 ± 0.05 V from that of the stack with no layer, for an unknown cause. So the zero of these shifts is unsure by about that much, and those from the blank were mostly more negative than the measured ones. This layer's mean shift is negative from the blank and positive from the stack with no layer, so the calculation doesn't show which way it moves a threshold.", "threshold_shift_of_all_cells_V": {"mean": -0.088, "standard_error": 0.086, "cells": 127, "mean_from_the_stack_with_no_layer": 0.173}, "r2SCAN": {"vacuum_step_hafnia_less_silica_eV": -1.746, "slab_gap_eV": 4.159, "highest_filled_state_shares": {"Si": 0.03, "O": 0.95, "Hf": 0.0, "Al": 0.01, "Tm": 0.01}, "lowest_empty_state_shares": {"Si": 0.0, "O": 0.41, "Hf": 0.56, "Al": 0.0, "Tm": 0.02}, "threshold_shift_V": -0.275, "largest_force_left_eV_per_angstrom": 0.042, "dopants": {"Al": {"effective_coordination_number": 4.07, "oxygen_bond_angstrom": 1.788, "share_of_its_oxygens_on_Si": 0.43, "share_of_its_oxygens_on_Hf": 0.5}, "Tm": {"effective_coordination_number": 4.76, "oxygen_bond_angstrom": 2.168, "share_of_its_oxygens_on_Si": 0.37, "share_of_its_oxygens_on_Hf": 0.63}}, "Si_O_Si_bridges": 42, "oxygens_on_one_Si": 12, "O_O_bonds": 0}, "structure_from_the_learned_potentials": {"cell_angstrom": [10.5, 10.5, 29.0], "elements": "Si O O Si O O Si O O O O O O O O O O O Si Si O Si O O O O Si Si O O Si O O Si Si O Si O Si Si O O O O Si Si O O O O O O O Si Si O O O Si Si Si O O Si O O O Si O O O Si O Hf Hf O Hf O O O Hf O O Hf O O O O O O Hf Hf Hf O O O O Hf O Hf Hf O O Hf Hf O O Hf O Hf Hf O Hf O Hf O Hf O O O O O Hf O O Hf O O O Hf O O O O O O O O O O O Hf O Hf Al O Al O Al O O Al O O Tm Tm O O O Tm O Tm O O", "tags": "11011001011100100110111101100100010001010000011110010010001101101000101011122212211221222112121122221112122112222112111122112212112121122122111211111111111111111111", "positions_angstrom": [[3.838, 9.861, 11.527], [3.406, 6.661, 9.934], [6.627, 9.704, 5.494], [7.197, 2.511, 13.124], [8.346, 6.723, 12.182], [6.718, 4.893, 7.688], [4.509, 2.993, 8.402], [5.88, 2.941, 9.266], [7.6, 8.615, 7.786], [0.044, 0.986, 12.339], [5.919, 5.777, 11.905], [6.976, 10.021, 10.142], [5.556, 5.339, 5.351], [1.045, 4.351, 6.012], [4.002, 9.744, 9.932], [8.348, 3.036, 8.352], [1.243, 9.675, 5.625], [7.589, 4.851, 10.181], [2.469, 7.265, 11.111], [0.204, 8.68, 6.402], [3.399, 8.36, 12.033], [6.78, 0.057, 11.679], [2.621, 0.304, 11.978], [1.204, 7.982, 10.429], [4.457, 6.346, 7.471], [6.937, 1.699, 11.753], [5.148, 4.748, 12.892], [7.862, 9.688, 6.571], [9.864, 2.401, 6.315], [1.22, 4.843, 10.345], [4.021, 10.445, 8.511], [7.293, 3.114, 5.903], [2.915, 6.08, 5.378], [0.674, 3.426, 9.887], [3.371, 5.82, 8.534], [4.822, 3.277, 6.822], [7.117, 3.914, 8.932], [9.77, 3.042, 10.535], [1.555, 5.878, 6.268], [7.248, 6.174, 11.089], [3.652, 4.265, 8.951], [3.831, 10.454, 5.391], [1.917, 5.953, 7.849], [3.85, 1.557, 8.6], [6.113, 4.17, 6.35], [1.253, 0.852, 11.299], [6.964, 7.385, 10.043], [9.722, 6.134, 14.342], [5.23, 10.28, 12.162], [1.891, 1.73, 6.244], [5.171, 9.845, 7.529], [1.687, 2.366, 10.776], [8.015, 0.734, 7.06], [0.844, 2.901, 6.748], [8.457, 7.003, 13.811], [9.223, 9.119, 5.893], [2.683, 10.059, 7.676], [0.941, 3.118, 8.362], [0.258, 9.01, 9.607], [7.68, 8.705, 9.446], [2.395, 0.167, 6.189], [2.136, 6.374, 12.43], [7.742, 9.905, 12.751], [8.362, 2.306, 6.881], [0.797, 10.478, 10.021], [4.749, 7.971, 5.472], [0.517, 7.113, 6.01], [4.431, 6.442, 5.857], [9.216, 8.737, 9.972], [0.293, 8.938, 8.009], [6.142, 3.629, 13.614], [5.069, 9.499, 5.93], [8.061, 2.008, 17.73], [6.263, 9.056, 19.638], [9.227, 0.401, 17.763], [3.688, 9.084, 21.829], [4.805, 7.336, 22.118], [6.17, 0.333, 23.591], [10.253, 7.363, 19.923], [3.686, 5.589, 21.83], [4.803, 0.334, 22.116], [2.753, 2.528, 18.681], [7.651, 9.638, 18.253], [7.469, 9.078, 23.219], [3.688, 2.086, 21.828], [1.312, 8.394, 14.975], [8.938, 5.582, 21.83], [6.214, 2.078, 21.632], [8.613, 0.328, 23.641], [0.08, 1.916, 17.853], [9.426, 3.729, 17.661], [2.22, 9.083, 23.223], [1.1, 5.683, 19.445], [3.364, 3.836, 23.642], [8.2, 3.948, 15.985], [5.109, 4.038, 19.828], [8.613, 3.827, 23.64], [4.802, 3.837, 22.116], [8.618, 7.33, 23.647], [7.465, 2.078, 23.216], [1.136, 9.042, 19.376], [6.646, 10.016, 15.586], [2.558, 9.083, 17.888], [2.217, 2.085, 23.218], [5.706, 5.999, 15.806], [0.921, 3.835, 23.592], [8.939, 9.078, 21.829], [8.882, 7.122, 18.269], [7.057, 6.492, 14.42], [10.057, 7.33, 22.121], [10.053, 3.83, 22.117], [0.968, 9.073, 21.639], [7.468, 5.579, 23.219], [2.191, 0.225, 19.808], [3.692, 7.359, 18.16], [3.369, 7.337, 23.649], [1.109, 1.918, 19.552], [7.55, 7.395, 19.761], [4.464, 5.658, 14.081], [5.091, 0.143, 20.008], [6.216, 9.076, 21.635], [6.176, 7.33, 23.592], [4.209, 3.799, 18.057], [4.976, 7.398, 19.952], [6.171, 3.833, 23.59], [2.217, 5.585, 23.222], [4.944, 1.927, 17.46], [0.964, 2.078, 21.634], [5.171, 8.978, 17.877], [9.744, 4.237, 14.658], [6.215, 5.58, 21.634], [2.264, 7.361, 19.688], [0.966, 5.579, 21.636], [0.11, 3.82, 19.801], [0.282, 3.883, 16.218], [3.363, 0.336, 23.64], [8.937, 2.077, 21.826], [10.169, 8.723, 17.517], [0.926, 7.329, 23.597], [0.922, 0.335, 23.591], [8.017, 5.076, 18.616], [6.385, 5.666, 19.568], [4.095, 7.242, 16.058], [10.053, 0.329, 22.117], [6.644, 8.95, 16.871], [8.883, 8.462, 14.497], [10.308, 8.893, 15.611], [9.436, 10.498, 15.742], [8.001, 10.203, 14.479], [7.441, 1.51, 14.365], [5.288, 4.099, 16.264], [9.97, 2.62, 12.194], [0.569, 3.538, 13.262], [10.327, 5.761, 17.9], [2.929, 7.459, 14.209], [2.152, 4.269, 12.096], [5.26, 5.896, 17.923], [10.142, 0.166, 19.723], [8.596, 3.324, 13.021], [3.813, 0.403, 18.392], [7.312, 7.324, 16.896], [6.598, 2.374, 16.196], [4.125, 3.861, 12.087], [2.733, 5.353, 18.237]]}, "structure_after_r2SCAN": {"cell_angstrom": [10.5, 10.5, 29.0], "elements": "Si O O Si O O Si O O O O O O O O O O O Si Si O Si O O O O Si Si O O Si O O Si Si O Si O Si Si O O O O Si Si O O O O O O O Si Si O O O Si Si Si O O Si O O O Si O O O Si O Hf Hf O Hf O O O Hf O O Hf O O O O O O Hf Hf Hf O O O O Hf O Hf Hf O O Hf Hf O O Hf O Hf Hf O Hf O Hf O Hf O O O O O Hf O O Hf O O O Hf O O O O O O O O O O O Hf O Hf Al O Al O Al O O Al O O Tm Tm O O O Tm O Tm O O", "tags": "11011001011100100110111101100100010001010000011110010010001101101000101011122212211221222112121122221112122112222112111122112212112121122122111211111111111111111111", "positions_angstrom": [[3.83, 9.769, 11.522], [3.386, 6.642, 9.942], [6.627, 9.704, 5.494], [7.087, 2.307, 13.116], [8.276, 6.537, 12.245], [6.718, 4.893, 7.688], [4.509, 2.993, 8.402], [5.882, 2.944, 9.26], [7.6, 8.615, 7.786], [0.091, 0.861, 12.343], [5.819, 5.735, 11.824], [6.919, 9.933, 10.12], [5.556, 5.339, 5.351], [1.045, 4.351, 6.012], [3.992, 9.721, 9.927], [8.348, 3.036, 8.352], [1.243, 9.675, 5.625], [7.604, 4.793, 10.204], [2.397, 7.193, 11.093], [0.204, 8.68, 6.402], [3.302, 8.294, 12.015], [6.753, -0.094, 11.668], [2.674, 0.276, 11.996], [1.132, 7.894, 10.412], [4.457, 6.346, 7.471], [6.861, 1.544, 11.716], [5.1, 4.614, 12.753], [7.862, 9.688, 6.571], [9.864, 2.401, 6.315], [1.167, 4.768, 10.405], [4.021, 10.445, 8.511], [7.293, 3.114, 5.903], [2.915, 6.08, 5.378], [0.65, 3.356, 9.9], [3.371, 5.82, 8.534], [4.822, 3.277, 6.822], [7.117, 3.914, 8.932], [9.756, 2.913, 10.546], [1.555, 5.878, 6.268], [7.206, 6.102, 11.086], [3.652, 4.265, 8.951], [3.831, 10.454, 5.391], [1.917, 5.953, 7.849], [3.85, 1.557, 8.6], [6.113, 4.17, 6.35], [1.297, 0.783, 11.301], [7.005, 7.321, 10.041], [9.514, 5.858, 14.496], [5.231, 10.075, 12.201], [1.891, 1.73, 6.244], [5.171, 9.845, 7.529], [1.686, 2.305, 10.782], [8.015, 0.734, 7.06], [0.844, 2.901, 6.748], [8.276, 6.714, 13.879], [9.223, 9.119, 5.893], [2.683, 10.059, 7.676], [0.941, 3.118, 8.362], [0.247, 8.98, 9.602], [7.678, 8.658, 9.431], [2.395, 0.167, 6.189], [2.056, 6.294, 12.402], [7.741, 9.744, 12.72], [8.362, 2.306, 6.881], [0.865, 10.414, 10.018], [4.749, 7.971, 5.472], [0.517, 7.113, 6.01], [4.431, 6.442, 5.857], [9.202, 8.753, 9.974], [0.293, 8.938, 8.009], [6.127, 3.544, 13.486], [5.069, 9.499, 5.93], [7.816, 1.629, 17.76], [5.982, 8.629, 19.6], [8.96, 0.012, 17.782], [3.404, 8.646, 21.792], [4.521, 6.898, 22.081], [5.886, -0.105, 23.553], [9.975, 6.939, 19.886], [3.402, 5.152, 21.792], [4.519, -0.103, 22.078], [2.498, 2.132, 18.654], [7.377, 9.253, 18.238], [7.185, 8.64, 23.182], [3.404, 1.649, 21.79], [1.116, 8.173, 14.963], [8.654, 5.144, 21.793], [5.93, 1.641, 21.595], [8.329, -0.109, 23.603], [-0.158, 1.484, 17.839], [9.21, 3.314, 17.652], [1.936, 8.645, 23.185], [0.828, 5.274, 19.416], [3.08, 3.399, 23.605], [8.039, 3.56, 15.967], [4.831, 3.623, 19.784], [8.329, 3.389, 23.602], [4.519, 3.4, 22.078], [8.334, 6.893, 23.609], [7.181, 1.64, 23.179], [0.867, 8.621, 19.345], [6.438, 9.7, 15.574], [2.285, 8.638, 17.862], [1.933, 1.647, 23.18], [5.473, 5.622, 15.757], [0.637, 3.398, 23.554], [8.656, 8.64, 21.792], [8.607, 6.711, 18.239], [6.85, 6.194, 14.405], [9.773, 6.892, 22.084], [9.769, 3.392, 22.079], [0.684, 8.636, 21.601], [7.184, 5.142, 23.182], [1.924, -0.199, 19.758], [3.426, 6.926, 18.142], [3.085, 6.9, 23.611], [0.867, 1.5, 19.527], [7.272, 6.971, 19.727], [4.302, 5.412, 13.963], [4.803, -0.296, 19.974], [5.932, 8.639, 21.597], [5.892, 6.893, 23.555], [3.949, 3.392, 18.004], [4.697, 6.967, 19.91], [5.887, 3.396, 23.553], [1.933, 5.148, 23.184], [4.707, 1.544, 17.454], [0.68, 1.641, 21.597], [4.909, 8.576, 17.83], [9.635, 3.942, 14.705], [5.931, 5.143, 21.596], [1.992, 6.946, 19.671], [0.682, 5.141, 21.599], [-0.157, 3.402, 19.762], [0.126, 3.482, 16.264], [3.08, -0.101, 23.603], [8.653, 1.64, 21.789], [9.904, 8.356, 17.488], [0.642, 6.892, 23.56], [0.638, -0.103, 23.554], [7.757, 4.672, 18.584], [6.116, 5.242, 19.53], [3.863, 6.859, 16.037], [9.77, -0.108, 22.079], [6.394, 8.59, 16.834], [8.656, 8.182, 14.538], [10.088, 8.603, 15.611], [9.212, 10.215, 15.745], [7.803, 9.938, 14.474], [7.128, 1.242, 14.33], [5.028, 3.712, 16.181], [9.954, 2.463, 12.195], [0.506, 3.425, 13.279], [10.066, 5.367, 17.872], [2.788, 7.321, 14.188], [2.143, 4.17, 12.143], [5.007, 5.469, 17.876], [9.868, -0.248, 19.722], [8.569, 2.959, 13.124], [3.548, -0.012, 18.332], [7.032, 6.949, 16.873], [6.374, 2.006, 16.203], [4.12, 3.714, 11.907], [2.469, 4.951, 18.221]]}, "notes_on_the_results": {"known_limit": "Where our DFT code holds a lanthanide's 4f shell in the core, it uses pslibrary's PAW files with an added f projector. That projector was set by agreement with VASP, so a repeat in VASP isn't wholly independent. "}, "run_times": ["melt and quench of 2 cells with the learned potential PET-MAD, 64 runs (164 atoms): 3,037 to 5,929 s each on 4 vCPUs (AMD EPYC, Intel Xeon).", "r²SCAN relaxation in our DFT code, 127 runs (164 atoms): 94 to 840 s each on 16 vCPUs (AMD EPYC, Intel Xeon).", "HSE06 single point in our DFT code, 4 runs (164 atoms): 530 to 1,198 s each on 16 vCPUs (AMD EPYC, Intel Xeon)."]}